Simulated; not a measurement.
{"formula": "LaNiBi", "space_group": "F-43m", "property": "elastic stiffness", "method": {"name": "r²SCAN, from the stresses under strains of about 1% with the atoms relaxed, at 0 K", "program": "dft", "known_error": "In our tests of r²SCAN on semiconductors and insulators without moments, the bulk modulus was typically 6% from the measured one (167 crystals), and the shear modulus 4%, mostly too high (57)."}, "notes": ["The constants are the independent ones, in Voigt's notation.", "The first three moduli are a polycrystal's, as Hill's means of Reuss's and Voigt's bounds, and they give the sound speeds and the Debye temperature. The hydrostatic bulk modulus is a single crystal's, in the limit of zero pressure. The minimum conductivity is Cahill's estimate of what vibrations alone would carry in the same solid fully disordered, at high temperature, and isn't the crystal's.", "An elastically stable crystal can still have unstable vibrations.", "The values leave out spin–orbit coupling.", "The remaining notes are on the crystal's structure and ground state.", "Without spin–orbit coupling, the gap in r²SCAN of a compound of Pb, Bi or Po can be far wider than the real one, as it is in PbTe and Bi₂Te₃.", "With spin–orbit coupling a gap in r²SCAN is usually too narrow, so it needn't be nearer the real one than the gap without."], "caution": "The crystal's structure or ground state is in some doubt; see the notes after the results.", "values": {"bulk_modulus_GPa": 76.7, "shear_modulus_GPa": 40.2, "young_modulus_GPa": 103, "poisson_ratio": 0.28, "elastically_stable": true, "elastic_constants_GPa": {"C11": 173, "C12": 28.5, "C44": 26.6}, "density_g_per_cm3": 8.96, "hydrostatic_bulk_modulus_GPa": 76.7, "bulk_modulus_bounds_GPa": [76.7, 76.7], "shear_modulus_bounds_GPa": [35.6, 44.8], "universal_anisotropy_index": 1.3, "bulk_over_shear_modulus": 1.91, "young_moduli_along_x_y_z_GPa": [165, 165, 165], "linear_compressibilities_along_x_y_z_per_TPa": [4.35, 4.35, 4.35], "longitudinal_sound_speed_km_per_s": 3.81, "transverse_sound_speed_km_per_s": 2.12, "mean_sound_speed_km_per_s": 2.36, "debye_temperature_K": 240, "minimum_lattice_thermal_conductivity_W_per_m_K": 0.52}, "structure": {"cell": {"a": 6.705}, "sites": [["La", "4a", 0, 0, 0], ["Ni", "4c", 0.25, 0.25, 0.25], ["Bi", "4b", 0.5, 0.5, 0.5]], "relaxed_in": "r²SCAN", "starting_structure": "a calculated one from the Open Quantum Materials Database"}, "ground_state": {"method": "r²SCAN", "program": "dft", "energy_above_hull_meV_per_atom": 115, "magnetic_order": "none"}, "notes_on_the_results": {"notes": ["The remaining notes are on the crystal's structure and ground state.", "Learned potentials relaxed some other structures of this formula and put them higher, and DFT didn't calculate them, so one may still be lower."]}, "run_times": {"this_property": ["r²SCAN relaxation in a fixed cell for the elastic constants, 2 runs (3 atoms, 9×9×9 k-mesh, 4 steps): 26 to 27 s each on 4 vCPUs (AMD EPYC)."]}}